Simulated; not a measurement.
{"formula": "TaVO4", "space_group": "I4_1md", "property": "shifts of the vibrations at Γ with pressure", "method": {"name": "harmonic modes at Γ, from force constants by displacements in r²SCAN+U, in cells with 2% less and more volume, with the shape and atoms relaxed, in the same magnetic order", "program": "The DFT code, with our own scripts for the modes and their slopes", "known_error": "We haven't tested a magnet's slopes against measurement, but in 14 insulators without moments, half of 62 measured slopes, all under 10 cm⁻¹ per GPa, were met within 0.4."}, "notes": ["A Grüneisen parameter is −d ln ν/d ln V, and a slope is that times the frequency over the bulk modulus, both at zero pressure and 0 K.", "In our tests, two codes' Grüneisen parameters differed by up to 0.15 for lines above 170 cm⁻¹, and mostly by up to 0.4 for those from 90 to 150, and none under 90 was compared. For a line near 90 cm⁻¹ that pressure softens fast, they were −5.9 and −4.4.", "Polar modes are taken at their transverse frequencies.", "The values leave out spin–orbit coupling.", "The remaining notes are on the crystal's structure and ground state.", "In our tests on oxides, the gap in r²SCAN with a U missed measured ones by 0.5 eV on average, and was about as often too wide as too narrow.", "r²SCAN+U can choose the wrong magnetic order, or give one to a crystal that really has none."], "values": {"highest_mode_slope_cm-1_per_GPa": 4.4, "highest_mode_gruneisen_parameter": 1.2, "least_gruneisen_parameter_of_modes_from_50_cm-1": -5.4, "modes": [{"frequency_cm-1": 110, "symmetry": "E", "allowed_in": "Raman and infrared", "gruneisen_parameter": -0.3, "slope_cm-1_per_GPa": -0.1, "kinetic_energy_and_motion": "Ta 46%, O 27%, V 27%"}, {"frequency_cm-1": 143, "symmetry": "B1", "allowed_in": "Raman", "gruneisen_parameter": 0.3, "slope_cm-1_per_GPa": 0.2, "kinetic_energy_and_motion": "Ta 83%"}, {"frequency_cm-1": 144, "symmetry": "B2", "allowed_in": "Raman", "gruneisen_parameter": -5.4, "slope_cm-1_per_GPa": -3.4, "kinetic_energy_and_motion": "O 100%"}, {"frequency_cm-1": 176, "symmetry": "E", "allowed_in": "Raman and infrared", "gruneisen_parameter": 1.99, "slope_cm-1_per_GPa": 1.5, "kinetic_energy_and_motion": "Ta 55%, O 40%"}, {"frequency_cm-1": 222, "symmetry": "E", "allowed_in": "Raman and infrared", "gruneisen_parameter": 0.48, "slope_cm-1_per_GPa": 0.5, "kinetic_energy_and_motion": "O 66%, V 20%"}, {"frequency_cm-1": 280, "symmetry": "A2", "allowed_in": "neither Raman nor infrared", "gruneisen_parameter": -0.51, "slope_cm-1_per_GPa": -0.6, "kinetic_energy_and_motion": "O 100%"}, {"frequency_cm-1": 280, "symmetry": "E", "allowed_in": "Raman and infrared", "gruneisen_parameter": 0.36, "slope_cm-1_per_GPa": 0.4, "kinetic_energy_and_motion": "V 49%, O 49%"}, {"frequency_cm-1": 291, "symmetry": "B2", "allowed_in": "Raman", "gruneisen_parameter": -0.5, "slope_cm-1_per_GPa": -0.6, "kinetic_energy_and_motion": "O 100%"}, {"frequency_cm-1": 309, "symmetry": "A1", "allowed_in": "Raman and infrared", "gruneisen_parameter": 1.07, "slope_cm-1_per_GPa": 1.4, "kinetic_energy_and_motion": "O 49%, Ta 36%"}, {"frequency_cm-1": 323, "symmetry": "E", "allowed_in": "Raman and infrared", "gruneisen_parameter": 1.97, "slope_cm-1_per_GPa": 2.7, "kinetic_energy_and_motion": "V 65%, Ta 18%, O 16%"}, {"frequency_cm-1": 332, "symmetry": "B1", "allowed_in": "Raman", "gruneisen_parameter": 0.64, "slope_cm-1_per_GPa": 0.9, "kinetic_energy_and_motion": "V 75%"}, {"frequency_cm-1": 357, "symmetry": "E", "allowed_in": "Raman and infrared", "gruneisen_parameter": 3.63, "slope_cm-1_per_GPa": 5.6, "kinetic_energy_and_motion": "O 95%; stretches V–O"}, {"frequency_cm-1": 379, "symmetry": "A1", "allowed_in": "Raman and infrared", "gruneisen_parameter": 2.01, "slope_cm-1_per_GPa": 3.3, "kinetic_energy_and_motion": "V 58%, O 42%; stretches V–O"}, {"frequency_cm-1": 425, "symmetry": "A2", "allowed_in": "neither Raman nor infrared", "gruneisen_parameter": 0.22, "slope_cm-1_per_GPa": 0.4, "kinetic_energy_and_motion": "O 100%"}, {"frequency_cm-1": 444, "symmetry": "B1", "allowed_in": "Raman", "gruneisen_parameter": 2.26, "slope_cm-1_per_GPa": 4.3, "kinetic_energy_and_motion": "O 91%; stretches V–O"}, {"frequency_cm-1": 463, "symmetry": "A1", "allowed_in": "Raman and infrared", "gruneisen_parameter": 1.9, "slope_cm-1_per_GPa": 3.8, "kinetic_energy_and_motion": "O 89%; stretches V–O"}, {"frequency_cm-1": 483, "symmetry": "E", "allowed_in": "Raman and infrared", "gruneisen_parameter": 1.75, "slope_cm-1_per_GPa": 3.6, "kinetic_energy_and_motion": "O 96%; stretches V–O"}, {"frequency_cm-1": 504, "symmetry": "E", "allowed_in": "Raman and infrared", "gruneisen_parameter": 1.68, "slope_cm-1_per_GPa": 3.6, "kinetic_energy_and_motion": "O 94%; stretches Ta–O"}, {"frequency_cm-1": 530, "symmetry": "B1", "allowed_in": "Raman", "gruneisen_parameter": 1.38, "slope_cm-1_per_GPa": 3.1, "kinetic_energy_and_motion": "O 97%; stretches V–O and Ta–O"}, {"frequency_cm-1": 595, "symmetry": "E", "allowed_in": "Raman and infrared", "gruneisen_parameter": 1.7, "slope_cm-1_per_GPa": 4.4, "kinetic_energy_and_motion": "O 95%; stretches Ta–O and V–O"}, {"frequency_cm-1": 628, "symmetry": "A1", "allowed_in": "Raman and infrared", "gruneisen_parameter": 2.03, "slope_cm-1_per_GPa": 5.5, "kinetic_energy_and_motion": "O 100%; stretches Ta–O"}, {"frequency_cm-1": 655, "symmetry": "B1", "allowed_in": "Raman", "gruneisen_parameter": 1.67, "slope_cm-1_per_GPa": 4.7, "kinetic_energy_and_motion": "O 98%; stretches V–O and Ta–O"}, {"frequency_cm-1": 756, "symmetry": "A1", "allowed_in": "Raman and infrared", "gruneisen_parameter": 1.13, "slope_cm-1_per_GPa": 3.7, "kinetic_energy_and_motion": "O 99%; stretches Ta–O and V–O"}, {"frequency_cm-1": 853, "symmetry": "B1", "allowed_in": "Raman", "gruneisen_parameter": 1.2, "slope_cm-1_per_GPa": 4.4, "kinetic_energy_and_motion": "O 100%; stretches Ta–O"}], "bulk_modulus_GPa": 232, "percent_change_of_axes_for_1_percent_of_volume": {"a": 0.35, "c": 0.3}}, "structure": {"cell": {"a": 6.614, "c": 6.091}, "sites": [["Ta", "4a", 0, 0, 0], ["V", "4a", 0, 0, 0.4883], ["O", "8b", 0, 0.2991, 0.4809], ["O", "8b", 0, 0.3022, 0.9947]], "relaxed_in": "r²SCAN+U (U = 1 eV on V)", "starting_structure": "a calculated one from the Materials Project"}, "ground_state": {"method": "r²SCAN+U", "program": "dft", "energy_above_hull_meV_per_atom": 0, "magnetic_order": "ferromagnetic"}, "notes_on_the_results": {"notes": ["A separate calculation of its harmonic spectrum, by frozen waves, found no imaginary mode at its own wavevectors."]}, "run_times": {"this_property": ["r²SCAN+U relaxation in a fixed cell, 5 runs (12 atoms, 7×7×7 k-mesh, spin-polarised): from 12 s (2 steps) to 24 s (4 steps) on 16 vCPUs (AMD EPYC), summing to 90 s.", "r²SCAN+U finite-difference Γ-point phonons with their ground state, 3 runs (12 atoms, 192 k-points, spin-polarised): 2.5 to 2.8 min each on 16 vCPUs (AMD EPYC), summing to 7.8 min.", "Together these used 2.5 vCPU-hours."]}}